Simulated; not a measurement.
{"formula": "Y4Ni3Cu", "space_group": "Pmm2", "property": "Bader charges", "method": {"name": "r²SCAN, with Bader's analysis of the density", "program": "our DFT code", "known_error": "In our tests on over 100 crystals, our DFT code's and VASP's mean charges of an element differed by 0.01 e in the median, and by about 0.3 e at most, in perchlorates, where our DFT code's match a calculation with all the electrons."}, "notes": ["A Bader charge is not an oxidation state: in a salt it's usually smaller, and in an alloy it also counts how the atoms share the space.", "Our own script averages the atoms' charges, and gives any maximum of the density on a bond between two like atoms of a non-metal or metalloid to those atoms.", "Electrons between the atoms, as in an electride, count as an atom's unless the density has a maximum there."], "structure": {"cell": {"a": 3.754, "b": 4.263, "c": 10.187}, "sites": [["Y", "1a", 0, 0, 0], ["Y", "1b", 0, 0.5, 0.2851], ["Y", "1c", 0.5, 0, 0.5023], ["Y", "1d", 0.5, 0.5, 0.774], ["Ni", "1a", 0, 0, 0.7106], ["Ni", "1b", 0, 0.5, 0.5696], ["Ni", "1c", 0.5, 0, 0.2096], ["Cu", "1d", 0.5, 0.5, 0.0723]], "relaxed_in": "r²SCAN", "starting_structure": "a calculated one from the Alexandria database"}, "values": {"mean_charges_e": {"Y": 1.49, "Ni": -1.53, "Cu": -1.37}, "mean_basin_volumes_Å3": {"Y": 17.1, "Ni": 23.7, "Cu": 23.6}}, "ground_state": {"method": "r²SCAN", "program": "our DFT code", "energy_above_hull_meV_per_atom": 3, "magnetic_order": "none"}, "run_times": {"this_property": ["Our DFT code, r²SCAN single point with Bader charges (8 atoms, 528 k-points): 46 s on 4 vCPUs (AMD EPYC)."]}}